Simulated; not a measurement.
{"material": "amorphous Al₀.₈Si₀.₂O₀.₆₄N₀.₆₄ on InGaAs₂", "family": "amorphous insulators on silicon, germanium and other cubic channels", "design": {"channel": "InGaAs2", "host": "Al", "guest": "Si", "share": 0.2, "nitrogen": 0.5}, "what": "one periodic stack of amorphous Al₀.₈Si₀.₂O₀.₆₄N₀.₆₄ and InGaAs₂(001), with two interfaces", "formula": "Al64Ga24In24As40N56O56Si16", "method": "A stack is periodic, with two abrupt interfaces on InGaAs₂(001), and has no native oxide, interlayer, hydrogen or fixed charge. Both of the channel's faces end in Ga and In. The insulator has just enough extra anions to take the electrons of the faces' cut bonds. The channel is an unstrained, ordered cell of eight atoms, and not a random alloy. The insulator was melted and quenched between the faces by the learned potential PET-MAD, with every mass set to 25 u, under restraints that keep the channel whole, its back bonds free of anions, the anions apart and the film unpolarised. Then r²SCAN relaxed it for up to about eight steps at one k-point, with the channel's inner planes held, and lined up the two sides by the potentials at their atoms. The insulator's edges are medians over 6 cells of the glass alone, which PET-MAD quenched and r²SCAN relaxed. They are from PBE0 with 1/ε∞ of exact exchange, in one snapshot of PET-MAD's zero-point and 300 K vibrations. The channel's edges are HSE06's at r²SCAN's lattice, with the valence edge raised as spin–orbit coupling raises r²SCAN's. The code is our DFT code, but for the channel's lattice and spin–orbit shift and the glass's ε∞, which are VASP's.", "check_against_measurements": {"summary": "This method failed its check, against internal photoemission from one group on 12 channels and photoemission from seven groups on silicon. Between channels, a change in the insulator's conduction edge over the channel's valence edge was 0.68 eV off (root mean square), where 0.5 was allowed and predicting no change gives 0.70. A change of insulator was 0.69 eV off for electrons, against 0.64, and 0.87 for holes, against 0.92. Without silica, both were about twice as far off as predicting no change. Against internal photoemission, the conduction edges of insulators other than silica lay 0.5 eV too low on silicon, on average, and 0.5 eV too high on germanium. Barriers for holes were 0.7 eV too high on average, and Al₂O₃'s and HfO₂'s on silicon 0.9 to 2.3 eV too high. Nine of the alloy channels weren't compared, SiGe among them. The channel's gap, which the barrier for electrons subtracts, is unchecked, as are the density, the permittivity and the bonds.", "properties": {}}, "caveats": ["The potential feels no long-range field, and it sets where the ions near the interface end up, and so the interface's dipole. Melting eight pairs again in r²SCAN moved their mean barriers by up to 0.7 eV, and the standard errors leave that out.", "A stack has a gap if r²SCAN gives it over 0.3 eV at its one k-point. The others are averaged in, and the mean is unsound if they are the majority.", "By our own rule, a cell is partly crystallised if its cations' strongest Bragg peak is over half a perfect crystal's. Glassy ones have 0.15 to 0.4 of it, and some lie between.", "The hybrid's gaps of these glasses can miss those of real films by about 2 eV either way. Silica's is 9.9 eV against a measured 8.9 (Afanas'ev and Stesmans, 2000)."], "against_photoemission": "This very pair wasn't compared. In the check's Al₂O₃ on InGaAs₂, the insulator's conduction edge over the channel's valence edge is 0.27 eV below one group's measured value, and the barrier for holes is 1.33 eV above what follows from that group's gap of the insulator. Nitrogen moves the valence edge, and this design may miss by another amount.", "this_stack": {"electron_barrier_ev": 2.334, "hole_barrier_ev": 2.261, "r2scan_gap_at_one_k_point_ev": 1.154}, "mean_of_all_stacks": {"electron_barrier_ev": 2.698, "hole_barrier_ev": 1.896, "percent_with_a_gap": 70.0}, "partly_crystallised": false, "strongest_bragg_peak_of_the_cations": 0.187, "mean_atom_of_the_channel_faces": {"bonds_to_insulator_anions": 1.75, "bonds_to_insulator_cations": 0.25, "bonds_along_the_face": 0.0, "share_with_under_four_bonds": 0.312}, "largest_force_left_ev_angstrom": 0.105, "quench_ps": 13.8, "structure_from_learned_potential": {"lattice_angstrom": [[11.782, 0.0, 0.0], [0.0, 11.782, 0.0], [0.0, 0.0, 33.756]], "sites_fractional": [["Ga", 0.9407, 0.986, 0.4378], ["In", 0.2427, 0.2378, 0.4262], ["Ga", 0.0263, 0.5597, 0.4385], ["In", 0.2276, 0.742, 0.4334], ["Ga", 0.5056, 0.0492, 0.4459], ["In", 0.7095, 0.234, 0.4485], ["Ga", 0.5502, 0.5544, 0.4242], ["In", 0.7494, 0.7655, 0.4194], ["As", 0.0983, 0.381, 0.3986], ["As", 0.3987, 0.1334, 0.389], ["As", 0.1105, 0.8909, 0.3943], ["As", 0.3855, 0.6371, 0.3926], ["As", 0.6213, 0.3788, 0.3953], ["As", 0.857, 0.1321, 0.3948], ["As", 0.5962, 0.8998, 0.394], ["As", 0.8979, 0.6307, 0.3853], ["Ga", 0.99, 0.2455, 0.3512], ["In", 0.2535, 0.0002, 0.3492], ["Ga", 0.0107, 0.7605, 0.347], ["In", 0.2471, 0.4966, 0.3509], ["Ga", 0.5072, 0.2625, 0.3475], ["In", 0.7453, 0.9999, 0.3484], ["Ga", 0.501, 0.7607, 0.349], ["In", 0.7556, 0.4989, 0.3483], ["As", 0.1151, 0.125, 0.3054], ["As", 0.385, 0.375, 0.3054], ["As", 0.1151, 0.625, 0.3054], ["As", 0.385, 0.875, 0.3054], ["As", 0.6151, 0.125, 0.3054], ["As", 0.885, 0.375, 0.3054], ["As", 0.6151, 0.625, 0.3054], ["As", 0.885, 0.875, 0.3054], ["Ga", 0.0, 0.0, 0.2618], ["In", 0.25, 0.25, 0.2618], ["Ga", 0.0, 0.5, 0.2618], ["In", 0.25, 0.75, 0.2618], ["Ga", 0.5, 0.0, 0.2618], ["In", 0.75, 0.25, 0.2618], ["Ga", 0.5, 0.5, 0.2618], ["In", 0.75, 0.75, 0.2618], ["As", 0.1151, 0.375, 0.2181], ["As", 0.385, 0.125, 0.2181], ["As", 0.1151, 0.875, 0.2181], ["As", 0.385, 0.625, 0.2181], ["As", 0.6151, 0.375, 0.2181], ["As", 0.885, 0.125, 0.2181], ["As", 0.6151, 0.875, 0.2181], ["As", 0.885, 0.625, 0.2181], ["Ga", 0.0, 0.25, 0.1745], ["In", 0.25, 0.0, 0.1745], ["Ga", 0.0, 0.75, 0.1745], ["In", 0.25, 0.5, 0.1745], ["Ga", 0.5, 0.25, 0.1745], ["In", 0.75, 0.0, 0.1745], ["Ga", 0.5, 0.75, 0.1745], ["In", 0.75, 0.5, 0.1745], ["As", 0.1151, 0.125, 0.1309], ["As", 0.385, 0.375, 0.1309], ["As", 0.1151, 0.625, 0.1309], ["As", 0.385, 0.875, 0.1309], ["As", 0.6151, 0.125, 0.1309], ["As", 0.885, 0.375, 0.1309], ["As", 0.6151, 0.625, 0.1309], ["As", 0.885, 0.875, 0.1309], ["Ga", 0.9978, 0.004, 0.087], ["In", 0.2448, 0.2598, 0.0861], ["Ga", 0.9987, 0.5067, 0.0849], ["In", 0.2542, 0.7506, 0.0859], ["Ga", 0.5077, 0.9928, 0.087], ["In", 0.7526, 0.2452, 0.0875], ["Ga", 0.4954, 0.5001, 0.0874], ["In", 0.7471, 0.7536, 0.0864], ["As", 0.1207, 0.3921, 0.0358], ["As", 0.3932, 0.1315, 0.0476], ["As", 0.1186, 0.8834, 0.0417], ["As", 0.3895, 0.624, 0.0402], ["As", 0.6205, 0.3795, 0.0458], ["As", 0.888, 0.128, 0.0422], ["As", 0.6177, 0.8726, 0.0393], ["As", 0.887, 0.6382, 0.0428], ["Ga", 0.9881, 0.2718, 0.9967], ["In", 0.2416, 0.0337, 0.0047], ["Ga", 0.9852, 0.7825, 0.9951], ["In", 0.2148, 0.5678, 0.9922], ["Ga", 0.5038, 0.2621, 0.0044], ["In", 0.7651, 0.9894, 0.995], ["Ga", 0.542, 0.7017, 0.9946], ["In", 0.7619, 0.4962, 0.0011], ["N", 0.8318, 0.3091, 0.8951], ["Al", 0.3573, 0.0126, 0.9179], ["O", 0.4225, 0.4469, 0.5945], ["O", 0.3042, 0.9816, 0.5977], ["N", 0.9206, 0.9004, 0.9633], ["N", 0.6458, 0.6429, 0.4537], ["Al", 0.2087, 0.5675, 0.5146], ["Al", 0.582, 0.1348, 0.932], ["O", 0.245, 0.175, 0.4863], ["O", 0.2824, 0.9159, 0.6741], ["Al", 0.8279, 0.4753, 0.4988], ["N", 0.1511, 0.6157, 0.4668], ["N", 0.5808, 0.1467, 0.4809], ["Al", 0.7542, 0.1993, 0.646], ["O", 0.237, 0.7018, 0.7784], ["O", 0.0534, 0.6593, 0.9695], ["N", 0.6724, 0.3477, 0.5673], ["O", 0.8016, 0.5389, 0.9043], ["Al", 0.7301, 0.9081, 0.7768], ["Al", 0.128, 0.173, 0.9122], ["N", 0.4183, 0.5048, 0.6818], ["Al", 0.1175, 0.2776, 0.8052], ["Si", 0.5818, 0.7641, 0.6258], ["Al", 0.3346, 0.4547, 0.7223], ["N", 0.382, 0.8769, 0.7744], ["N", 0.0807, 0.2715, 0.861], ["N", 0.8303, 0.3224, 0.6716], ["N", 0.1011, 0.0243, 0.8894], ["N", 0.0706, 0.7624, 0.8853], ["Al", 0.0934, 0.0679, 0.7433], ["O", 0.843, 0.7832, 0.884], ["N", 0.5735, 0.7567, 0.5297], ["O", 0.365, 0.139, 0.8862], ["Al", 0.1778, 0.5468, 0.7706], ["Si", 0.3889, 0.0174, 0.6908], ["Al", 0.8868, 0.0519, 0.5798], ["N", 0.2511, 0.6387, 0.9337], ["Al", 0.0016, 0.0816, 0.6564], ["N", 0.4985, 0.9248, 0.6911], ["N", 0.2071, 0.5722, 0.6332], ["Al", 0.9492, 0.8382, 0.5727], ["Si", 0.3007, 0.0428, 0.5002], ["N", 0.0279, 0.9765, 0.5729], ["Al", 0.0887, 0.0189, 0.8326], ["N", 0.2562, 0.098, 0.9486], ["Al", 0.9256, 0.4222, 0.6416], ["Si", 0.3255, 0.3847, 0.8142], ["N", 0.0574, 0.1246, 0.7927], ["Al", 0.8172, 0.656, 0.6271], ["N", 0.5961, 0.3205, 0.6455], ["O", 0.7428, 0.9331, 0.6932], ["Al", 0.0967, 0.6442, 0.9191], ["Al", 0.5288, 0.595, 0.6982], ["O", 0.1981, 0.1593, 0.7212], ["O", 0.3362, 0.3034, 0.7167], ["O", 0.1308, 0.1636, 0.6465], ["O", 0.8131, 0.9118, 0.5681], ["Al", 0.3792, 0.8571, 0.8448], ["N", 0.8658, 0.55, 0.7599], ["Al", 0.8286, 0.6623, 0.7956], ["Al", 0.905, 0.2638, 0.7132], ["N", 0.2707, 0.2593, 0.793], ["N", 0.1012, 0.7189, 0.6854], ["O", 0.445, 0.7693, 0.6033], ["Si", 0.9308, 0.4319, 0.7798], ["Al", 0.2045, 0.2718, 0.5245], ["N", 0.9662, 0.1213, 0.7101], ["N", 0.8288, 0.3156, 0.4862], ["O", 0.8661, 0.166, 0.5453], ["O", 0.0572, 0.3021, 0.5233], ["Al", 0.7064, 0.8065, 0.5577], ["Al", 0.908, 0.7429, 0.4888], ["O", 0.7611, 0.7597, 0.7609], ["N", 0.2165, 0.9049, 0.8279], ["O", 0.5314, 0.5537, 0.8098], ["Al", 0.7238, 0.2391, 0.8609], ["N", 0.6053, 0.1439, 0.8755], ["N", 0.9984, 0.9254, 0.6751], ["N", 0.3521, 0.6063, 0.5325], ["O", 0.5596, 0.7111, 0.6681], ["Si", 0.9551, 0.7896, 0.8571], ["O", 0.4996, 0.0049, 0.9358], ["O", 0.9482, 0.7171, 0.8174], ["N", 0.0767, 0.4278, 0.7825], ["O", 0.3707, 0.9873, 0.4643], ["O", 0.2413, 0.4444, 0.847], ["Al", 0.1401, 0.8635, 0.6978], ["Al", 0.7938, 0.2978, 0.5426], ["N", 0.9972, 0.1731, 0.9482], ["N", 0.4952, 0.0761, 0.8137], ["N", 0.394, 0.0849, 0.7385], ["Al", 0.3417, 0.2259, 0.9322], ["O", 0.2013, 0.7958, 0.5961], ["O", 0.778, 0.7372, 0.5162], ["N", 0.6326, 0.1075, 0.6604], ["N", 0.6904, 0.7055, 0.5994], ["Si", 0.5253, 0.1887, 0.6428], ["N", 0.4416, 0.336, 0.8376], ["Si", 0.657, 0.6661, 0.5027], ["Al", 0.8758, 0.9861, 0.7083], ["Al", 0.0231, 0.4297, 0.556], ["O", 0.2317, 0.2165, 0.5733], ["N", 0.3143, 0.8624, 0.9002], ["O", 0.2474, 0.4144, 0.5213], ["O", 0.7154, 0.1469, 0.958], ["O", 0.8423, 0.7007, 0.6778], ["Al", 0.1682, 0.8797, 0.8816], ["O", 0.9982, 0.812, 0.5227], ["Al", 0.1793, 0.935, 0.5725], ["N", 0.8731, 0.3682, 0.9713], ["O", 0.048, 0.4932, 0.9077], ["Si", 0.4595, 0.0025, 0.774], ["N", 0.4601, 0.7738, 0.9534], ["Al", 0.6655, 0.6085, 0.9187], ["N", 0.494, 0.1896, 0.591], ["Al", 0.1512, 0.3955, 0.8841], ["Al", 0.9792, 0.0217, 0.9293], ["O", 0.4848, 0.6774, 0.7422], ["N", 0.886, 0.8415, 0.4489], ["N", 0.8724, 0.114, 0.6278], ["O", 0.5858, 0.5283, 0.882], ["N", 0.2043, 0.9563, 0.5195], ["Al", 0.1498, 0.2769, 0.6133], ["N", 0.8455, 0.022, 0.9008], ["Al", 0.4909, 0.8256, 0.7356], ["O", 0.4602, 0.3362, 0.528], ["Si", 0.8376, 0.0185, 0.8518], ["N", 0.3865, 0.1315, 0.6575], ["Al", 0.5394, 0.3422, 0.5926], ["Al", 0.1206, 0.6578, 0.5992], ["N", 0.4841, 0.2477, 0.9511], ["N", 0.3305, 0.4907, 0.7769], ["Al", 0.9724, 0.773, 0.6628], ["Al", 0.0493, 0.9631, 0.5149], ["Al", 0.9478, 0.2062, 0.5011], ["Al", 0.8987, 0.1476, 0.7816], ["Al", 0.9304, 0.2833, 0.8545], ["N", 0.9628, 0.7208, 0.6086], ["O", 0.4374, 0.721, 0.8329], ["O", 0.1968, 0.5262, 0.7164], ["N", 0.9938, 0.07, 0.4816], ["N", 0.8887, 0.2979, 0.7635], ["Al", 0.5578, 0.8592, 0.9207], ["N", 0.7177, 0.9599, 0.8296], ["Si", 0.6278, 0.9673, 0.6697], ["Al", 0.5096, 0.1961, 0.5281], ["Al", 0.7436, 0.4862, 0.5736], ["O", 0.5117, 0.9182, 0.867], ["Al", 0.5791, 0.6551, 0.8484], ["Si", 0.1305, 0.5803, 0.6768], ["O", 0.6868, 0.8872, 0.9449], ["Si", 0.2346, 0.8489, 0.7802], ["O", 0.39, 0.095, 0.5338], ["O", 0.6736, 0.5384, 0.7013], ["N", 0.7942, 0.5027, 0.6259], ["Al", 0.4446, 0.7103, 0.5521], ["Al", 0.8394, 0.2251, 0.9413], ["N", 0.1512, 0.9207, 0.7472], ["O", 0.6141, 0.7341, 0.8925], ["Al", 0.412, 0.6275, 0.789], ["O", 0.2564, 0.3403, 0.6428], ["Al", 0.5489, 0.4372, 0.8418], ["Al", 0.3837, 0.4544, 0.5429], ["Si", 0.34, 0.7473, 0.9313], ["O", 0.9102, 0.5871, 0.4781], ["Al", 0.3561, 0.121, 0.5876], ["Al", 0.9016, 0.4378, 0.9227], ["O", 0.8374, 0.0074, 0.7601], ["Al", 0.7032, 0.4243, 0.6652], ["O", 0.9518, 0.9324, 0.836], ["O", 0.6173, 0.8981, 0.6268], ["Si", 0.5937, 0.0183, 0.846], ["O", 0.0134, 0.5042, 0.6714], ["Al", 0.8161, 0.8788, 0.9215], ["Al", 0.4594, 0.1895, 0.8495], ["Al", 0.3331, 0.4787, 0.6376], ["O", 0.8941, 0.4244, 0.83], ["O", 0.6954, 0.5406, 0.5217], ["N", 0.8434, 0.1583, 0.8329], ["O", 0.0326, 0.3658, 0.6046], ["O", 0.2196, 0.3076, 0.9208], ["N", 0.6515, 0.6081, 0.9713], ["Al", 0.3213, 0.8512, 0.6249], ["O", 0.5831, 0.9263, 0.7622], ["O", 0.1031, 0.5638, 0.5544], ["Al", 0.7716, 0.4855, 0.8546], ["N", 0.8762, 0.4415, 0.5487], ["Al", 0.262, 0.2214, 0.6755], ["Al", 0.7906, 0.6281, 0.7213], ["O", 0.7301, 0.6173, 0.8316], ["O", 0.6806, 0.3692, 0.8387], ["Si", 0.3082, 0.2021, 0.7496]]}, "structure_after_r2scan": {"lattice_angstrom": [[11.782, 0.0, 0.0], [0.0, 11.782, 0.0], [0.0, 0.0, 33.756]], "sites_fractional": [["Ga", 0.9383, 0.9759, 0.4393], ["In", 0.2384, 0.2316, 0.4279], ["Ga", 0.0219, 0.5528, 0.4397], ["In", 0.2234, 0.7353, 0.4363], ["Ga", 0.4998, 0.0388, 0.4466], ["In", 0.7047, 0.2229, 0.4498], ["Ga", 0.5454, 0.549, 0.4255], ["In", 0.7477, 0.7583, 0.4212], ["As", 0.0954, 0.3758, 0.3993], ["As", 0.3958, 0.1315, 0.39], ["As", 0.1081, 0.8849, 0.3957], ["As", 0.3829, 0.6357, 0.3933], ["As", 0.6181, 0.3733, 0.3967], ["As", 0.8563, 0.1261, 0.3964], ["As", 0.5952, 0.8929, 0.3949], ["As", 0.8959, 0.6253, 0.3858], ["Ga", 0.9868, 0.2418, 0.3514], ["In", 0.2503, 0.9966, 0.3502], ["Ga", 0.008, 0.7577, 0.3477], ["In", 0.2458, 0.4947, 0.3517], ["Ga", 0.5052, 0.2597, 0.3478], ["In", 0.7429, 0.997, 0.3491], ["Ga", 0.4996, 0.7579, 0.3491], ["In", 0.7517, 0.4947, 0.3491], ["As", 0.1151, 0.125, 0.3054], ["As", 0.385, 0.375, 0.3054], ["As", 0.1151, 0.625, 0.3054], ["As", 0.385, 0.875, 0.3054], ["As", 0.6151, 0.125, 0.3054], ["As", 0.885, 0.375, 0.3054], ["As", 0.6151, 0.625, 0.3054], ["As", 0.885, 0.875, 0.3054], ["Ga", 0.0, 0.0, 0.2618], ["In", 0.25, 0.25, 0.2618], ["Ga", 0.0, 0.5, 0.2618], ["In", 0.25, 0.75, 0.2618], ["Ga", 0.5, 0.0, 0.2618], ["In", 0.75, 0.25, 0.2618], ["Ga", 0.5, 0.5, 0.2618], ["In", 0.75, 0.75, 0.2618], ["As", 0.1151, 0.375, 0.2181], ["As", 0.385, 0.125, 0.2181], ["As", 0.1151, 0.875, 0.2181], ["As", 0.385, 0.625, 0.2181], ["As", 0.6151, 0.375, 0.2181], ["As", 0.885, 0.125, 0.2181], ["As", 0.6151, 0.875, 0.2181], ["As", 0.885, 0.625, 0.2181], ["Ga", 0.0, 0.25, 0.1745], ["In", 0.25, 0.0, 0.1745], ["Ga", 0.0, 0.75, 0.1745], ["In", 0.25, 0.5, 0.1745], ["Ga", 0.5, 0.25, 0.1745], ["In", 0.75, 0.0, 0.1745], ["Ga", 0.5, 0.75, 0.1745], ["In", 0.75, 0.5, 0.1745], ["As", 0.1151, 0.125, 0.1309], ["As", 0.385, 0.375, 0.1309], ["As", 0.1151, 0.625, 0.1309], ["As", 0.385, 0.875, 0.1309], ["As", 0.6151, 0.125, 0.1309], ["As", 0.885, 0.375, 0.1309], ["As", 0.6151, 0.625, 0.1309], ["As", 0.885, 0.875, 0.1309], ["Ga", 0.0009, 0.9988, 0.0873], ["In", 0.2472, 0.2565, 0.0863], ["Ga", 0.0011, 0.5014, 0.0851], ["In", 0.2566, 0.747, 0.0861], ["Ga", 0.5101, 0.989, 0.0875], ["In", 0.7559, 0.2406, 0.0876], ["Ga", 0.498, 0.4958, 0.0877], ["In", 0.7486, 0.7506, 0.0864], ["As", 0.1189, 0.3802, 0.0362], ["As", 0.3916, 0.1229, 0.0484], ["As", 0.1157, 0.8717, 0.0424], ["As", 0.388, 0.615, 0.0413], ["As", 0.6179, 0.3691, 0.0462], ["As", 0.8857, 0.1157, 0.0429], ["As", 0.6117, 0.8629, 0.0396], ["As", 0.8844, 0.6264, 0.0434], ["Ga", 0.9868, 0.2539, 0.9978], ["In", 0.2395, 0.0213, 0.0063], ["Ga", 0.9827, 0.7642, 0.9966], ["In", 0.215, 0.5518, 0.9937], ["Ga", 0.5028, 0.248, 0.0046], ["In", 0.7634, 0.9717, 0.9959], ["Ga", 0.5409, 0.6828, 0.9949], ["In", 0.7631, 0.4788, 0.002], ["N", 0.8292, 0.2854, 0.8968], ["Al", 0.3544, 0.991, 0.9192], ["O", 0.4173, 0.4286, 0.596], ["O", 0.2988, 0.9651, 0.5989], ["N", 0.9168, 0.8819, 0.9654], ["N", 0.6426, 0.6358, 0.4549], ["Al", 0.2034, 0.5538, 0.5164], ["Al", 0.5785, 0.1131, 0.9333], ["O", 0.2391, 0.1609, 0.4878], ["O", 0.278, 0.896, 0.6754], ["Al", 0.8237, 0.4623, 0.5003], ["N", 0.1468, 0.6061, 0.4689], ["N", 0.577, 0.1331, 0.4825], ["Al", 0.7482, 0.1803, 0.6486], ["O", 0.2275, 0.6802, 0.7802], ["O", 0.0542, 0.642, 0.9714], ["N", 0.6634, 0.3355, 0.5675], ["O", 0.7967, 0.5147, 0.9058], ["Al", 0.7253, 0.8849, 0.7784], ["Al", 0.1258, 0.1509, 0.9135], ["N", 0.4129, 0.4848, 0.6835], ["Al", 0.1124, 0.2561, 0.8065], ["Si", 0.5761, 0.746, 0.6279], ["Al", 0.3289, 0.434, 0.7238], ["N", 0.3766, 0.8542, 0.777], ["N", 0.077, 0.2488, 0.8626], ["N", 0.825, 0.3043, 0.6738], ["N", 0.0973, 0.0026, 0.891], ["N", 0.0676, 0.7399, 0.8869], ["Al", 0.0884, 0.0464, 0.7449], ["O", 0.8406, 0.7592, 0.8867], ["N", 0.5689, 0.7417, 0.532], ["O", 0.3621, 0.1168, 0.8874], ["Al", 0.1731, 0.5269, 0.7724], ["Si", 0.3841, 0.9978, 0.6927], ["Al", 0.8806, 0.037, 0.5816], ["N", 0.2498, 0.6168, 0.9348], ["Al", 0.995, 0.0625, 0.6583], ["N", 0.4935, 0.9056, 0.6939], ["N", 0.2025, 0.5553, 0.6351], ["Al", 0.944, 0.8228, 0.575], ["Si", 0.2942, 0.0291, 0.5011], ["N", 0.0227, 0.9619, 0.575], ["Al", 0.0852, 0.9967, 0.8343], ["N", 0.254, 0.0786, 0.9495], ["Al", 0.9201, 0.404, 0.6434], ["Si", 0.3214, 0.362, 0.8158], ["N", 0.0532, 0.1024, 0.7944], ["Al", 0.8114, 0.6379, 0.629], ["N", 0.5928, 0.2997, 0.6473], ["O", 0.7365, 0.9129, 0.6958], ["Al", 0.0946, 0.6222, 0.9207], ["Al", 0.5234, 0.5748, 0.6997], ["O", 0.1926, 0.1381, 0.7227], ["O", 0.331, 0.2824, 0.7186], ["O", 0.1235, 0.1462, 0.6485], ["O", 0.8072, 0.8963, 0.5709], ["Al", 0.3745, 0.8349, 0.8447], ["N", 0.86, 0.5278, 0.7617], ["Al", 0.8234, 0.6395, 0.7974], ["Al", 0.8995, 0.2447, 0.7153], ["N", 0.2654, 0.2377, 0.7946], ["N", 0.0953, 0.6994, 0.6875], ["O", 0.4393, 0.7528, 0.6055], ["Si", 0.9272, 0.4112, 0.7816], ["Al", 0.1986, 0.2573, 0.5261], ["N", 0.9594, 0.1011, 0.7126], ["N", 0.8239, 0.3023, 0.4881], ["O", 0.8584, 0.1522, 0.5473], ["O", 0.0509, 0.287, 0.5254], ["Al", 0.7008, 0.7912, 0.5599], ["Al", 0.9041, 0.7308, 0.4907], ["O", 0.756, 0.7366, 0.7627], ["N", 0.2116, 0.8835, 0.8295], ["O", 0.5277, 0.529, 0.8117], ["Al", 0.7208, 0.2156, 0.8626], ["N", 0.6023, 0.1203, 0.8769], ["N", 0.993, 0.906, 0.6775], ["N", 0.3469, 0.5907, 0.5346], ["O", 0.5533, 0.6927, 0.6704], ["Si", 0.9514, 0.7665, 0.8592], ["O", 0.4967, 0.9838, 0.9371], ["O", 0.9425, 0.6939, 0.8196], ["N", 0.0727, 0.4076, 0.7846], ["O", 0.3649, 0.9756, 0.4649], ["O", 0.2388, 0.4218, 0.849], ["Al", 0.135, 0.8435, 0.6994], ["Al", 0.7861, 0.2842, 0.5437], ["N", 0.9943, 0.1517, 0.9498], ["N", 0.4921, 0.0534, 0.8152], ["N", 0.3876, 0.0632, 0.7408], ["Al", 0.3394, 0.2057, 0.9325], ["O", 0.1956, 0.779, 0.5974], ["O", 0.7737, 0.7258, 0.5179], ["N", 0.6266, 0.0879, 0.6627], ["N", 0.6845, 0.6882, 0.6016], ["Si", 0.52, 0.1688, 0.6442], ["N", 0.4376, 0.3128, 0.8389], ["Si", 0.6535, 0.6546, 0.504], ["Al", 0.8703, 0.965, 0.7103], ["Al", 0.0174, 0.4134, 0.5577], ["O", 0.2254, 0.1999, 0.5749], ["N", 0.3103, 0.8414, 0.9015], ["O", 0.2397, 0.4004, 0.5232], ["O", 0.7118, 0.1269, 0.9597], ["O", 0.8378, 0.6802, 0.6801], ["Al", 0.1642, 0.8577, 0.8829], ["O", 0.9939, 0.7977, 0.5251], ["Al", 0.1741, 0.9184, 0.5736], ["N", 0.8711, 0.3485, 0.9728], ["O", 0.0444, 0.4709, 0.9098], ["Si", 0.4541, 0.98, 0.7757], ["N", 0.4566, 0.7532, 0.9544], ["Al", 0.6617, 0.5866, 0.9198], ["N", 0.4884, 0.1725, 0.5926], ["Al", 0.1474, 0.373, 0.8854], ["Al", 0.9758, 0.0006, 0.9305], ["O", 0.4805, 0.6555, 0.7443], ["N", 0.8833, 0.8323, 0.4517], ["N", 0.8662, 0.0956, 0.6302], ["O", 0.5797, 0.5056, 0.8841], ["N", 0.1983, 0.9421, 0.5208], ["Al", 0.1432, 0.259, 0.615], ["N", 0.8418, 0.9994, 0.9024], ["Al", 0.4857, 0.8035, 0.7373], ["O", 0.4487, 0.319, 0.528], ["Si", 0.8337, 0.9956, 0.8533], ["N", 0.3821, 0.112, 0.6597], ["Al", 0.535, 0.3251, 0.5949], ["Al", 0.1157, 0.6408, 0.6009], ["N", 0.4822, 0.2289, 0.9516], ["N", 0.326, 0.469, 0.7786], ["Al", 0.967, 0.7537, 0.6648], ["Al", 0.0427, 0.9491, 0.5167], ["Al", 0.9414, 0.1927, 0.503], ["Al", 0.895, 0.1245, 0.783], ["Al", 0.9267, 0.2605, 0.8558], ["N", 0.9569, 0.7035, 0.6107], ["O", 0.4332, 0.6974, 0.8345], ["O", 0.1918, 0.5061, 0.7181], ["N", 0.9877, 0.0574, 0.4839], ["N", 0.8855, 0.2766, 0.7659], ["Al", 0.555, 0.8377, 0.9215], ["N", 0.7142, 0.9362, 0.8313], ["Si", 0.6218, 0.9479, 0.6722], ["Al", 0.503, 0.1821, 0.529], ["Al", 0.7374, 0.4714, 0.5748], ["O", 0.5076, 0.8951, 0.8681], ["Al", 0.5738, 0.6318, 0.85], ["Si", 0.1255, 0.5613, 0.6785], ["O", 0.683, 0.8647, 0.9464], ["Si", 0.228, 0.8266, 0.7818], ["O", 0.3851, 0.0785, 0.5348], ["O", 0.668, 0.5183, 0.703], ["N", 0.7885, 0.4844, 0.6275], ["Al", 0.4393, 0.6953, 0.5536], ["Al", 0.8369, 0.2035, 0.9431], ["N", 0.146, 0.8998, 0.7488], ["O", 0.6097, 0.7113, 0.8938], ["Al", 0.4102, 0.6026, 0.7907], ["O", 0.2502, 0.3219, 0.6447], ["Al", 0.5447, 0.4138, 0.844], ["Al", 0.3776, 0.4386, 0.5442], ["Si", 0.3376, 0.726, 0.9318], ["O", 0.9052, 0.575, 0.4793], ["Al", 0.3501, 0.1042, 0.5879], ["Al", 0.8982, 0.4148, 0.9237], ["O", 0.8331, 0.9844, 0.7623], ["Al", 0.6982, 0.4053, 0.6664], ["O", 0.948, 0.9092, 0.8382], ["O", 0.6101, 0.8802, 0.6293], ["Si", 0.59, 0.9949, 0.8474], ["O", 0.009, 0.4836, 0.6736], ["Al", 0.8127, 0.8565, 0.9234], ["Al", 0.4562, 0.1667, 0.8506], ["Al", 0.3274, 0.4601, 0.6392], ["O", 0.8902, 0.4025, 0.8318], ["O", 0.692, 0.5289, 0.5227], ["N", 0.8395, 0.1354, 0.8345], ["O", 0.0262, 0.3485, 0.6063], ["O", 0.2162, 0.2863, 0.9222], ["N", 0.651, 0.5897, 0.9726], ["Al", 0.3151, 0.8347, 0.626], ["O", 0.5776, 0.9022, 0.7647], ["O", 0.0969, 0.5479, 0.5564], ["Al", 0.7677, 0.4626, 0.8561], ["N", 0.8702, 0.4271, 0.5504], ["Al", 0.2566, 0.2015, 0.6768], ["Al", 0.7854, 0.6069, 0.7232], ["O", 0.7255, 0.5941, 0.8335], ["O", 0.6765, 0.3462, 0.8413], ["Si", 0.3024, 0.181, 0.7512]]}, "definitions": "The barrier for holes is the channel's valence edge less the insulator's, and that for electrons is the insulator's conduction edge less the channel's. By our own rule, the glass's valence edge passes over one filled level for every 20 anions, which in oxides usually puts it 0.2 to 0.7 eV under the highest, and with nitrogen can put it further. Its conduction edge passes over up to as many empty levels that are spread over fewer than ten atoms.", "run_times": ["r²SCAN and HSE06 on the channel's crystal in our DFT code (8 atoms): 279 s on 16 vCPUs (AMD EPYC).", "melt, quench and vibrations of the glass with PET-MAD, 6 runs (137 atoms): 1,323 to 1,389 s each on 4 vCPUs (Intel Xeon).", "r²SCAN relaxation of the glass in our DFT code, 6 runs (137 atoms): 91 to 356 s each on 16 vCPUs (AMD EPYC, Intel Xeon).", "levels of the glass in our DFT code, once with HSE06 and twice with dielectric-dependent PBE0, 6 runs (137 atoms): 165 to 398 s each on 16 vCPUs (AMD EPYC, Intel Xeon).", "melt and quench of the insulator on the channel with PET-MAD, 10 runs (280 atoms): 693 to 2,501 s each on 16 vCPUs (AMD EPYC, Intel Xeon).", "r²SCAN relaxation of the stack in our DFT code, 10 runs (280 atoms): 294 to 865 s each on 16 vCPUs (AMD EPYC, Intel Xeon)."]}